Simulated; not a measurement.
{"formula": "RuRh2Pt", "space_group": "P4/mmm", "property": "band gap", "method": {"name": "HSE06, without phonons or spin–orbit coupling", "program": "dft", "known_error": "In our tests HSE06 closed several narrow gaps, of up to 0.3 eV, and an optical one of 0.75 eV. A zero can also be false where the real crystal has a lower symmetry."}, "structure": {"cell": {"a": 2.698, "c": 7.717}, "sites": [["Ru", "1a", 0, 0, 0], ["Rh", "2h", 0.5, 0.5, 0.2382], ["Pt", "1b", 0, 0, 0.5]], "relaxed_in": "r²SCAN", "starting_structure": "a calculated one from the Alexandria database"}, "values": {"band_gap_eV": 0.0, "band_gap_with_spin_orbit_eV": null}, "ground_state": {"method": "r²SCAN", "program": "dft", "energy_above_hull_meV_per_atom": 0, "band_gap_eV": 0.0, "band_gap_with_spin_orbit_eV": 0.0, "magnetic_order": "none"}, "notes_on_the_results": {"notes": ["HSE06 with spin–orbit coupling wasn't run, since so plain a metal would have no gap with it either."]}, "run_times": {"this_property": ["HSE06 single point with band energies (4 atoms, 288 k-points, bands at 7 k-points): 14 s on 16 vCPUs (AMD EPYC)."]}}